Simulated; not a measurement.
{"fragment": "SiCl3", "formula": "SiCl3", "face": "CoSi₂(111)", "about": "Part of a network of reactions for the thermal atomic layer deposition of CoSi2 on itself. The slab was cut from the crystal at rev-vdW-DF2's lattice (a = 5.349 Å), and is 10.7 Å thick, with its lowest 50% of atoms held and Si outermost. In rev-vdW-DF2 it had the lowest surface energy of 18 endings of 9 low-index faces that aren't polar, each in its smallest cell, at chemical potentials midway between those of the film's equilibria with its two neighbouring solids. In rev-vdW-DF2's tests of this slab with Cl, CO and an adatom, a finer k-mesh than the energies' moved an energy of adsorption by up to 0.02 eV (1.6%), a wider cell (where the site was the same) by 0.01 eV (1.2%), and more held layers by 0.09 eV (7.5%), where the percentages are of those energies' mean size.", "method": "Plane-wave PAW DFT. rev-vdW-DF2 made the structures and vibrations, from starts that learned potentials proposed, and r²SCAN+rVV10, optB88-vdW and RPBE are single points on those structures. optB88-vdW is close kin to rev-vdW-DF2, so their agreement shows little, and RPBE has no dispersion, so it binds large fragments too weakly. A star marks what is adsorbed. Each fragment is alone in its cell on a clean face, where a film that grows is crowded and rough. Energies are electronic, with no zero-point energy unless they say so. The slab is Co36Si72, with its lowest 54 atoms held, in a cell of 1.12 nm² by 27.5 Å, with a dipole correction. Its k-mesh is 2×2 shifted for structures and 3×3 shifted for energies, which are extrapolated from a Gaussian smearing of 0.2 eV. Each energy had a search for lower electronic states. rev-vdW-DF2's also tested for a magnet, and the other methods have spin only where it found one. Free molecules and solids were relaxed in rev-vdW-DF2 too, in cells and meshes of their own, and each method has one cutoff for them and the slab. Atoms count as bonded within 1.22 times the sum of their covalent radii plus 0.1 Å, and hollows of different stacking aren't told apart. Wavenumbers are with the slab held still, so by the reduced mass the stretch of a bond to one of its atoms is too low, by up to about half where that atom is much the lighter.", "search": "The learned potential PET-MAD relaxed 112 starts, which were made by docking it at random sites. It then tried 64 changes to the lowest. Another learned potential relaxed 144 more starts. DFT relaxed 4 of the proposed structures.", "known_errors": ["Against 9 binding energies of H, O and small molecules on Ru, Rh and Ir, derived from measurements, the mean absolute error was 0.33 eV (29% of the mean size) in rev-vdW-DF2, 0.49 (43%) in r²SCAN+rVV10, 0.33 (29%) in optB88-vdW and 0.29 (25%) in RPBE. In rev-vdW-DF2, all of them were too strong. RPBE's error is mostly that of NH₃ and two alkanes, which it binds too weakly or not at all. In rev-vdW-DF2, 7 differences between them of over 0.2 eV (0.61 on average) were 25% off, and 100% had the right sign. So rev-vdW-DF2 missed our pass mark (0.2 eV and 25%, with differences under 50% off and 85% right in sign). Trends between faces are barely tested. No measured case had a halogen, a precursor or a large ligand, or was on Mo or a compound.", "A random 75 early fragments were searched again, about three times as hard and from another seed. In rev-vdW-DF2 that found a state over 0.1 eV lower (3% of a mean formation energy) in 6 of them, by at most 0.8 eV. The larger ones among them had had about 50 to 65 starts on PET-MAD, where later ones have 112."], "first_starts_that_became_something_else_on_PET-MAD": {"SiCl* + 2 Cl*": 3, "SiCl2* + Cl*": 2}, "formation_energy_eV": {"reaction": "3 HCl(g) + SiH4(g) → SiCl3* + 3.5 H2(g)", "rev-vdW-DF2": -3.48, "r²SCAN+rVV10": -3.67, "optB88-vdW": -3.55, "RPBE": -2.31, "range": "1.36 eV, 42% of their mean size (0.19 eV without RPBE)", "signs": "agree"}, "in_rev-vdW-DF2": {"bonded": "Si to 1 Co", "bonds_to_the_slab_Å": {"Si2–Co(s)": [2.29]}, "own_bonds_Å": {"Cl1–Si2": 2.1, "Si2–Cl3": 2.1, "Si2–Cl4": 2.1}, "bader_charge_e": -0.21, "bader_charges_e": {"Cl1": -0.73, "Si2": 1.98, "Cl3": -0.73, "Cl4": -0.73}, "work_function_eV": {"clean": 5.15, "with_it": 5.67}, "d_band_centre_of_the_bonded_atoms_when_clean_eV": -1.26, "largest_move_of_a_slab_atom_Å": 0.27, "wavenumbers_cm-1": "20 47 47 118 118 126 174 174 263 452 481 481", "poses_and_their_eV_above_it_on_the_structures_mesh": [["Si to 1 Co", 0.0], ["Si to 1 Si", 0.35]], "structure_Å": "Cl1 0.00 0.00 2.81; Si2 -1.62 -0.96 1.88; Cl3 -1.60 -2.84 2.81; Cl4 -3.26 -0.04 2.81; Co(s) -1.62 -0.96 -0.41"}, "run_times": ["a search for a fragment's poses with the learned potential PET-MAD (112 atoms): 697 s on 16 vCPUs (AMD EPYC).", "relaxations with a learned potential, and not DFT (112 atoms): 7 s on one shared H100.", "rev-vdW-DF2 relaxation of a slab, 5 runs (108 to 112 atoms): 32 to 133 s each on 16 vCPUs (AMD EPYC).", "rev-vdW-DF2 single point on a slab, with a search for lower electronic states, 3 runs (108 to 112 atoms): 19 to 480 s each on 16 vCPUs (AMD EPYC).", "r²SCAN+rVV10 single point on a slab, with a search for lower electronic states, 2 runs (108 to 112 atoms): 115 to 247 s each on 16 vCPUs (AMD EPYC).", "optB88-vdW single point on a slab, with a search for lower electronic states, 2 runs (108 to 112 atoms): 45 to 65 s each on 16 vCPUs (AMD EPYC).", "RPBE single point on a slab, with a search for lower electronic states, 2 runs (108 to 112 atoms): 34 to 59 s each on 16 vCPUs (AMD EPYC).", "rev-vdW-DF2 force constants of an adsorbate by finite differences in the DFT code (112 atoms): 531 s on 16 vCPUs (AMD EPYC)."]}